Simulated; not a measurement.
{"material": "amorphous Ge₃₄Se₄₂Te₂₄", "nominal_atomic_percent": {"Ge": 34.0, "Se": 42.0, "Te": 24.0}, "how_its_cells_were_made": "A learned potential (a NEP) cooled 6 melts of about 100 atoms (starting temperature 1200 K) at 0.7 K/ps, under 0.3 GPa, and another, PET-MAD, annealed them. VASP, in r²SCAN+rVV10 without spin, then relaxed each glass's atoms and volume at 0 K. The melts were cooled under a load, which was chosen to bring six trial glasses near their measured densities. So fast a quench leaves more disorder than a real glass has, and the composition may really crystallise or unmix.", "cells": 6, "density": {"method": "The volume that VASP's r²SCAN+rVV10 gave after the learned potential's quench.", "known_error": "It was about 4% under the measured density in 32 chalcogenide glasses and films.", "g_per_cm3": 4.65}, "thermal_conductivity": {"method": "Calculated by the harmonic theory of Allen and Feldman, in r²SCAN+rVV10 without spin, by our plane-wave PAW DFT code. That relaxed each cell's atoms again at its volume, to 0.003 eV/Å, and found its force constants by perturbation theory, at 300 eV and Γ. They were interpolated to 4×4×4 wavevectors, with the long-ranged forces of the Born charges. Those forces are left out in cells 1 and 5, and the levels there are smeared by 0.05 eV. A mode's diffusivity sums its couplings to the others by the heat flux, and we gave that sum's delta function a Gaussian's standard deviation of 0.35 to 0.38 meV, which is four spacings of the lower half of the modes. The modes have Bose–Einstein statistics, and the structure is frozen at every temperature. Anharmonicity, the long free paths of sound waves, any electrons' heat and a film's interfaces are left out.", "known_error": "It usually reads low, and it failed its check on changes. For about 35 chalcogenide glasses and films at room temperature, it gave a median of about 0.75 of the measured value, and 0.6 to 1.15 for eight in ten. Most bulk selenides read about 0.7, as did Ge₂Sb₂Te₅, the best-measured film, while one laboratory's films and two Te-rich glasses mostly read high. It followed the changes among bulk Ge–Ga–Se glasses, but among like tellurides it did worse than assuming none. Other temperatures are unchecked, and many such glasses soften or crystallise below 600 K.", "numerical_tests": "In tests on about ten chalcogenide cells, another k-point moved the value at 300 K by up to 4%, and the recommended 500 eV by about 1% at most. Leaving out the Born charges' forces lowered it by 2 to 6%. VASP's force constants, with our own sum, gave 7% more in one cell. Twice the atoms moved GeSe₂'s by −1 ± 3%.", "at_300_k_w_per_m_k": 0.14, "its_standard_error_over_the_cells": 0.003, "by_cell_at_300_k_w_per_m_k": {"1": 0.13, "2": 0.135, "3": 0.146, "4": 0.139, "5": 0.137, "6": 0.152}, "thermal_diffusivity_at_300_k_mm2_per_s": 0.112, "by_temperature_w_per_m_k": {"100 K": 0.127, "150 K": 0.134, "200 K": 0.137, "250 K": 0.139, "300 K": 0.14, "400 K": 0.141, "500 K": 0.141, "600 K": 0.142}, "notes_on_the_results": {"cautions": ["Cell 5: Its response to a field was very uneven, or off by over 10% by the program's estimate, so it was run again without the field."]}}, "minimum_thermal_conductivity": {"method": "Cahill and Pohl's formula, for comparison, with the speeds of sound from Voigt's averages of VASP's r²SCAN+rVV10 elastic constants. For those a learned potential proposed how the ions follow a strain.", "known_error": "It reads high. For about 35 chalcogenides, the value at 300 K was a median 1.3 times the measured one, and 1.1 to 2.1 for eight in ten. Such cells' Young's moduli average about 14% under the measured ones, so the speeds are probably a little low.", "longitudinal_and_transverse_speeds_km_per_s": [2.3, 1.28], "at_300_k_w_per_m_k": 0.27, "at_high_temperature_w_per_m_k": 0.27}, "thermodynamics": {"method": "Our harmonic sums over the same r²SCAN+rVV10 modes of our DFT code, at constant volume.", "known_error": "They weren't checked against measurements. They leave out anharmonicity, expansion, the glass transition and the configurational entropy.", "heat_capacity_j_per_g_k": {"100 K": 0.2, "150 K": 0.236, "200 K": 0.254, "250 K": 0.263, "300 K": 0.268, "400 K": 0.274, "500 K": 0.277, "600 K": 0.278}, "vibrational_entropy_at_300_k_j_per_k_and_mole_of_atoms": 42.2, "zero_point_energy_mev_per_atom": 25.6}, "vibrations": {"method": "Our sums over the same harmonic r²SCAN+rVV10 modes and Allen–Feldman diffusivities of our DFT code, with the cells pooled. A participation ratio is 1 where all atoms share a mode's energy equally.", "known_error": "They weren't checked against measurements. In four cells of various glasses, VASP's wavenumbers agreed within about 5 cm⁻¹ (root mean square). So small a cell describes the lowest band poorly, and overstates a localised mode's participation ratio.", "columns": ["per cent of the modes", "their mean diffusivity in mm²/s", "per cent of the conductivity at 300 K", "their mean participation ratio at Γ", "per cent of the infrared intensity at Γ, by the Born charges of cells 2, 3, 4 and 6"], "by_wavenumber_per_cm": {"0 to 20": [2.5, 0.469, 11.1, 0.31, 0.1], "20 to 40": [8.8, 0.286, 23.4, 0.4, 0.9], "40 to 60": [11.5, 0.195, 20.9, 0.43, 2.1], "60 to 80": [12.7, 0.157, 18.4, 0.46, 3.0], "80 to 100": [10.8, 0.115, 11.4, 0.42, 4.2], "100 to 120": [6.7, 0.08, 4.9, 0.34, 4.0], "120 to 140": [4.6, 0.043, 1.8, 0.22, 3.4], "140 to 160": [3.7, 0.019, 0.6, 0.13, 4.9], "160 to 180": [5.0, 0.017, 0.8, 0.12, 4.5], "180 to 200": [4.9, 0.016, 0.7, 0.11, 6.9], "200 to 220": [5.0, 0.022, 0.9, 0.11, 11.5], "220 to 240": [5.0, 0.023, 1.0, 0.11, 13.3], "240 to 260": [5.7, 0.03, 1.4, 0.15, 15.5], "260 to 280": [5.5, 0.031, 1.4, 0.13, 13.2], "280 to 300": [5.1, 0.023, 0.9, 0.12, 7.6], "300 to 320": [2.5, 0.017, 0.3, 0.09, 4.4], "320 to 340": [0.1, 0.001, 0.0, 0.03, 0.5]}}, "dielectric_response": {"method": "Perturbation theory in r²SCAN+rVV10 by our DFT code, on one shifted k-point, with the ions' part from the harmonic modes at Γ. One soft mode can dominate that part in a cell, so these are medians over cells 2, 3, 4 and 6.", "known_error": "These weren't checked against measurements, and defect levels in a quenched cell's gap can inflate them. In 99 chalcogenide cells the electronic constant was a median 6% above that of a method in VASP, and the static one 9%. In cells 2, 3, 4 and 6, the program warned that the k-points may be too few for this response.", "electronic_dielectric_constant": 9.01, "static_dielectric_constant": 13.5, "mean_born_charges_e": {"Ge": 2.33, "Se": -1.5, "Te": -0.64}}, "run_times": ["r²SCAN+rVV10 relaxation, perturbation theory and Allen–Feldman sums in our DFT code, 2 runs (100 atoms): 919 to 1,147 s each on 16 vCPUs (AMD EPYC).", "r²SCAN+rVV10 relaxation, perturbation theory with a field and Allen–Feldman sums in our DFT code, 5 runs (100 atoms): 1,126 to 1,257 s each on 16 vCPUs (AMD EPYC)."]}